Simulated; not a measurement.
{"formula": "YPd2B", "space_group": "P6_222", "property": "plasma frequency and Fermi velocity", "method": {"name": "r²SCAN", "program": "The DFT code and BoltzTraP2 26.3.1", "known_error": "In our tests on 28 metals, its plasma frequencies missed the measured ones by 13% in the median and were mostly too high, most of all in the magnets Fe and FeSn, at 1.7 and 2.6 times the measured."}, "notes": ["BoltzTraP2 interpolated the bands from 252 irreducible k-points. The sums over the Fermi surface are at 300 K, without spin–orbit coupling. The plasma frequency is Drude's, unscreened. All electrons are taken to have one mean free path λ, which isn't calculated. Correlations that make electrons heavier are left out."], "values": {"plasma_frequency_eV": 1.6, "rms_fermi_velocity_1e5_m_per_s": 2.63, "resistivity_times_mean_free_path_1e-16_ohm_m2": 57.6, "lowest_plasma_frequency_eV": 1.26, "highest_plasma_frequency_eV": 2.12, "resistivity_times_mean_free_path_along_best_axis_1e-16_ohm_m2": 37.7, "resistivity_times_mean_free_path_along_worst_axis_1e-16_ohm_m2": 78.3}, "structure": {"cell": {"a": 5.292, "c": 8.002}, "sites": [["Y", "3c", 0.5, 0, 0], ["Pd", "6i", 0.152, 0.304, 0], ["B", "3d", 0.5, 0, 0.5]], "relaxed_in": "r²SCAN", "starting_structure": "a calculated one from the Alexandria database"}, "ground_state": {"method": "r²SCAN", "program": "dft", "energy_above_hull_meV_per_atom": 66, "magnetic_order": "none"}, "notes_on_the_results": {"notes": ["The plasma frequency is 1.26 eV in the ab plane and 2.12 along c, with a root mean square of 1.60. On their own k-mesh, these sums have 0.23 states per eV and atom at the Fermi level.", "The resistivity times λ is 78.3 × 10⁻¹⁶ Ω m² in the ab plane and 37.7 along c, with a harmonic mean of 57.6."]}, "run_times": {"this_property": ["r²SCAN single point with band energies (12 atoms, 320 k-points, bands at 48 k-points): 35 s on 4 vCPUs (Intel Xeon).", "r²SCAN single point with band energies, 4 runs (12 atoms, 320 k-points): from 9 s (bands at 100 k-points) to 67 s (bands at 320 k-points) on 16 vCPUs, summing to 2.2 min.", "BoltzTraP2, band interpolation and Boltzmann transport, 3 runs (12 atoms): from 4 s (7 bands, 48 irreducible k-points) to 5 s (8 bands, 252 irreducible k-points) on 4 vCPUs (AMD EPYC), summing to 13 s.", "Together these used 38 vCPU-minutes."]}}